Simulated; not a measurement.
{"step": "SiCl3OCH(CH3)2* → SiCl2OCH(CH3)2* + Cl*", "face": "C54-TiSi₂(131)", "about": "Part of a network of reactions for the thermal atomic layer deposition of TiSi2 on itself. The slab was cut from the crystal at rev-vdW-DF2's lattice (a = 4.805, b = 8.267, c = 8.541 Å), and is 7.5 Å thick, with its lowest 50% of atoms held and Si and Ti outermost. In rev-vdW-DF2 its surface energy is 10% above that of the lowest face that was tried, (111), at chemical potentials midway between those of the film's equilibria with its two neighbouring solids. In rev-vdW-DF2's tests of this slab with Cl, CO and an adatom, a finer k-mesh than the energies' moved an energy of adsorption by up to 0.01 eV (0.8%), a wider cell (where the site was the same) by 0.008 eV (0.5%), and more held layers by 0.01 eV (0.7%), where the percentages are of those energies' mean size. By rev-vdW-DF2's static energies this ending would take up more Si even at the film's Si-poor limit, so a lone fragment here binds to a face that would probably be partly covered. The film is taken to be this form of the crystal, though it may grow in another, or be amorphous.", "method": "Plane-wave PAW DFT in our DFT code. rev-vdW-DF2 made the structures and vibrations, from starts that learned potentials proposed, and r²SCAN+rVV10, optB88-vdW and RPBE are single points on those structures. optB88-vdW is close kin to rev-vdW-DF2, so their agreement shows little, and RPBE has no dispersion, so it binds large fragments too weakly. A star marks what is adsorbed. Each fragment is alone in its cell on a clean face, where a film that grows is crowded and rough. Energies are electronic, with no zero-point energy unless they say so. The slab is Ti24Si48, with its lowest 36 atoms held, in a cell of 1.11 nm² by 27.5 Å, with a dipole correction. Its k-mesh is 2×2 shifted for structures and 3×3 shifted for energies, which are extrapolated from a Gaussian smearing of 0.2 eV. Each energy had a search for lower electronic states. rev-vdW-DF2's also tested for a magnet, and the other methods have spin only where it found one. Wavenumbers are with the slab held still, so by the reduced mass the stretch of a bond to one of its atoms is too low, by up to about half where that atom is much the lighter. Reactants and products are each at their lowest found, and apart, from runs that aren't among those timed here. For a metal complex that any cycle doses, a whole silane, H2, O2, O3 and N2O, that is only among the forms in which it lands from the gas. Free molecules and solids were relaxed in rev-vdW-DF2 too, in cells and meshes of their own, and each method has one cutoff for them and the slab. Atoms count as bonded within 1.22 times the sum of their covalent radii plus 0.1 Å, and hollows of different stacking aren't told apart.", "search": "The learned potential PET-MAD began 18 scans and 40 guesses with the bonds half made, and refined the lowest, which it also tried at 24 other places. Another learned potential climbed from 32 copies of the lowest tops. DFT tried 3 of the lowest paths, and a lower one may exist. Moves between sites and conformers are taken to be faster than the step. One calculator jumped between all these structures, which is the likely cause of any warning on its trajectory's energy.", "known_errors": ["Against 15 barriers of small molecules on Ru, Rh, Ir and NiAl, derived from measurements (three are those of functionals that match molecular beams, one of them RPBE), the mean absolute error was 0.41 eV (46% of the mean size) in rev-vdW-DF2, 0.50 (55%) in r²SCAN+rVV10, 0.35 (39%) in optB88-vdW and 0.16 (18%) in RPBE. On average rev-vdW-DF2 put the 7 from the gas 0.56 eV (77%) too low, the 5 splittings on the surface 0.29 eV (31%) too low and the 3 recombinations 0.28 eV (22%) too high. In rev-vdW-DF2, 29 differences between them of over 0.2 eV (0.87 on average) were 58% off, and 86% had the right sign. So rev-vdW-DF2 missed our pass mark (0.2 eV and 25%, with differences under 50% off and 85% right in sign). RPBE met it. Trends between faces are barely tested. No measured case had a halogen, a precursor or a large ligand, or was on Mo or a silicide.", "A random 162 steps were searched again on PET-MAD alone, about three times as hard and from another seed. In rev-vdW-DF2 its top was over 0.1 eV lower (about 14% of a typical barrier) in 24, and that much higher in 11. Only 10 of the lower ones were converged saddles that lead to the products, and those were at most 0.5 eV lower.", "As a test of the program alone, VASP made r²SCAN+rVV10 single points on the same structures for 1099 steps of smaller fragments without spin. Its barriers differed from our DFT code's by a mean 0.004 eV (0.6% of their mean size), and by at most 0.03."], "outcome": "The top is a saddle that was converged on DFT's forces, with a negative curvature along its mode. DFT relaxations from its two sides gave the structures before and after it. Those could stop at 0.05 eV/Å, so either may be a shelf and no true minimum.", "top_above_the_reactants_eV": {"rev-vdW-DF2": 0.11, "r²SCAN+rVV10": 0.21, "optB88-vdW": 0.13, "RPBE": 0.21, "range": "0.10 eV, 61% of their mean size (0.10 eV without RPBE)"}, "top_above_the_free_molecule_eV": {"rev-vdW-DF2": -1.08, "r²SCAN+rVV10": -1.06, "optB88-vdW": -1.21, "RPBE": 0.53, "range": "1.74 eV, 179% of their mean size (0.15 eV without RPBE)", "signs": "differ, but only by RPBE's"}, "reaction_energy_eV": {"rev-vdW-DF2": -2.39, "r²SCAN+rVV10": -2.24, "optB88-vdW": -2.36, "RPBE": -2.27, "range": "0.15 eV, 6% of their mean size (0.15 eV without RPBE)", "signs": "agree"}, "rates": {"about": "By transition-state theory, at kT/h over the highest in free energy of the top and the two sides, with no tunnelling, diffusion or count of equivalent paths. Where two fragments meet, a constant is per site, and is to be multiplied by both coverages. The adsorbate's atoms vibrate harmonically on a rigid slab, with imaginary modes and those under 50 cm⁻¹ raised to that, which understates the entropy of what is loosely bound.", "°C": [200, 300, 400], "forward": {"rev-vdW-DF2_zero_point_change_to_the_top_eV": -0.02, "rev-vdW-DF2_prefactor_over_the_top_at_300_°C_per_s": "3.7e+12", "log10_rate_constant_per_s": {"rev-vdW-DF2": [11.6, 11.8, 11.9], "r²SCAN+rVV10": [10.6, 10.9, 11.2], "optB88-vdW": [11.4, 11.6, 11.8], "RPBE": [10.5, 10.9, 11.2], "range": [1.1, 0.9, 0.7], "range_without_RPBE": [1.0, 0.9, 0.7]}}, "backward": {"rev-vdW-DF2_zero_point_change_to_the_top_eV": 0.0, "rev-vdW-DF2_prefactor_over_the_top_at_300_°C_per_s": "1.6e+12", "log10_rate_constant_per_s": {"rev-vdW-DF2": [-14.5, -9.8, -6.6], "r²SCAN+rVV10": [-13.9, -9.4, -6.2], "optB88-vdW": [-14.4, -9.8, -6.5], "RPBE": [-14.3, -9.7, -6.4], "range": [0.6, 0.4, 0.4], "range_without_RPBE": [0.6, 0.4, 0.4]}}, "from_the_gas": {"about": "Of an ideal gas that is trapped at every collision, and then either leaves or takes this step, on 15 sites a nm².", "collisions_per_site_and_s_at_10_Pa": [5800.0, 5300.0, 4900.0], "log10_chance_per_collision": {"rev-vdW-DF2": [0.0, 0.0, 0.0], "r²SCAN+rVV10": [0.0, 0.0, 0.0], "optB88-vdW": [0.0, 0.0, 0.0], "RPBE": [-11.5, -10.3, -9.5], "range": [11.5, 10.3, 9.5], "range_without_RPBE": [0.0, 0.0, 0.0]}}}, "in_rev-vdW-DF2": {"apart": {"SiCl3OCH(CH3)2*": "O to 1 Ti; Cl to 1 Ti", "SiCl2OCH(CH3)2*": "O to 1 Ti; Si to 2 Ti; Cl to 1 Ti", "Cl*": "Cl to 1 Ti"}, "along_the_path": {"before": {"eV_against_the_top_on_the_structures_mesh": -0.1, "parting_Si12–Cl14_Å": 2.08, "bonded": "O to 1 Ti; Cl to 1 Ti"}, "top": {"eV_against_the_top_on_the_structures_mesh": 0.0, "parting_Si12–Cl14_Å": 2.17, "bonded": "O to 1 Ti; Cl to 1 Ti"}, "after": {"eV_against_the_top_on_the_structures_mesh": -1.29, "parting_Si12–Cl14_Å": 3.62, "bonded": "O to 1 Ti; Si to 1 Si and 1 Ti; Cl to 1 Ti"}}, "at_the_top": {"bonds_to_the_slab_Å": {"O11–Ti(s)": [2.15], "Cl14–Ti(s)": [2.62]}, "own_bonds_Å": {"C1–C5": 1.51, "C5–C7": 1.51, "C5–O11": 1.54, "O11–Si12": 1.67, "Si12–Cl13": 2.07, "Si12–Cl14": 2.17, "Si12–Cl15": 2.06}, "bader_charge_e": -0.3, "bader_charges_e": {"C1": 0.02, "C5": 0.32, "C7": 0.02, "O11": -1.37, "Si12": 2.76, "Cl13": -0.72, "Cl14": -0.73, "Cl15": -0.75}, "work_function_eV": {"clean": 4.38, "with_it": 3.92}, "d_band_centre_of_the_bonded_atoms_when_clean_eV": 0.95, "largest_move_of_a_slab_atom_Å": 0.11, "wavenumbers_cm-1": "122i 27 40 52 58 85 90 105 118 146 159 169 213 220 226 245 319 386 396 462 523 549 565 792 856 910 912 1065 1139 1160 1313 1353 1358 1368 1423 1429 1436 1453 2872 2946 2950 3006 3008 3037 3046", "structure_Å": "C1 0.00 0.00 3.67; H2 -0.33 -0.50 4.59; H3 0.56 0.90 3.96; H4 0.69 -0.66 3.12; C5 -1.16 0.43 2.81; H6 -0.77 0.95 1.91; C7 -2.22 1.30 3.45; H8 -2.61 0.86 4.37; H9 -1.76 2.27 3.68; H10 -3.04 1.48 2.74; O11 -1.80 -0.80 2.15; Si12 -2.45 -2.21 2.76; Cl13 -2.79 -1.84 4.77; Cl14 -4.45 -2.96 2.36; Cl15 -1.07 -3.73 2.75; Ti(s) -1.48 -0.67 0.03; Ti(s) -5.09 -3.90 0.00"}}, "notes": ["SiCl3OCH(CH3)2* is taken as it lands from the gas, with no full bond from its Si to the slab. A form with one may be much lower, and may be the one in which it lands on another face.", "In RPBE the reactant lies above the free molecule at this structure, so that method's rates here mean little."], "run_times": ["a search for a fragment's poses with the learned potential PET-MAD (87 atoms): 689 s on 16 vCPUs (AMD EPYC).", "a search for a step's saddles with the learned potential PET-MAD (87 atoms): 1,696 s on 16 vCPUs (AMD EPYC).", "rev-vdW-DF2 search for a saddle and its ends in our DFT code, with the learned potential PET-MAD choosing the steps, 2 runs (87 atoms): 824 to 984 s each on 16 vCPUs (Intel Xeon).", "rev-vdW-DF2 relaxation of a slab in our DFT code (72 atoms): 31 s on 16 vCPUs (AMD EPYC).", "rev-vdW-DF2 single point on a slab in our DFT code, with a search for lower electronic states, 3 runs (72 to 87 atoms): 82 to 1,055 s each on 16 vCPUs (AMD EPYC, Intel Xeon).", "r²SCAN+rVV10 single point on a slab in our DFT code, with a search for lower electronic states, 2 runs (72 to 87 atoms): 170 to 293 s each on 16 vCPUs (AMD EPYC, Intel Xeon).", "optB88-vdW single point on a slab in our DFT code, with a search for lower electronic states, 2 runs (72 to 87 atoms): 39 to 49 s each on 16 vCPUs (AMD EPYC).", "RPBE single point on a slab in our DFT code, with a search for lower electronic states, 2 runs (72 to 87 atoms): 29 to 40 s each on 16 vCPUs (AMD EPYC).", "searches for saddles and their ends with a learned potential, and not DFT (87 atoms): 24 s on one shared H100.", "rev-vdW-DF2 force constants of an adsorbate by finite differences in our DFT code, 3 runs (87 atoms): 370 to 403 s each on 16 vCPUs (AMD EPYC)."]}